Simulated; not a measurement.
{"formula": "YMg2Rh4Sn", "space_group": "R-3m", "property": "electric field gradients and quadrupole couplings", "method": {"name": "r²SCAN", "program": "dft", "known_error": "In our tests on 74 crystals, 83 quadrupole couplings of various elements lay typically 10% from the measured ones, and within 25% four times in five, though small ones can be far off."}, "notes": ["The gradients are for atoms at rest. Vzz is the tensor's principal value of largest size. A coupling is the size of eQVzz/h, for the isotope's tabulated quadrupole moment Q (Stone, IAEA, INDC(NDS)-0833, 2021). A site's number counts its element's sites in the structure's order.", "Spin–orbit coupling is left out, which can move the gradients at and beside Sn. In our tests it moved some heavy elements' by next to nothing, and Bi's in Bi₂Se₃ by over half."], "caution": "Some of these results are doubtful; see the notes after them.", "values": {"sites": {"Y": {"Vzz_1e21_V_per_m2": 0.5, "asymmetry": 0.0}, "Mg": {"Vzz_1e21_V_per_m2": 0.06, "asymmetry": 0.0, "Vzz_axis": "along c (towards a neighbouring Rh)", "isotope": "25Mg", "quadrupole_coupling_size_MHz": 0.305, "highest_NQR_line_MHz": 0.091}, "Rh1": {"Vzz_1e21_V_per_m2": 2.46, "asymmetry": 0.0}, "Rh2": {"Vzz_1e21_V_per_m2": -2.99, "asymmetry": 0.0}, "Sn": {"Vzz_1e21_V_per_m2": -3.58, "asymmetry": 0.0}}}, "structure": {"cell": {"a": 4.528, "c": 22.211}, "sites": [["Y", "3a", 0, 0, 0], ["Mg", "6c", 0, 0, 0.2491], ["Rh", "6c", 0, 0, 0.1286], ["Rh", "6c", 0, 0, 0.38], ["Sn", "3b", 0, 0, 0.5]], "relaxed_in": "r²SCAN", "starting_structure": "a calculated one from the Alexandria database"}, "ground_state": {"method": "r²SCAN", "program": "dft", "energy_above_hull_meV_per_atom": 14, "magnetic_order": "none"}, "notes_on_the_results": {"notes": ["At Y, Rh1, Rh2 and Sn, a coarser mesh of k-points may change the gradient by up to a quarter, or by 0.04 × 10²¹ V/m² where it is small."]}, "run_times": {"this_property": ["r²SCAN single point with electric field gradients (8 atoms, 2,916 k-points): 14 s on 16 vCPUs (AMD EPYC).", "r²SCAN single point with electric field gradients (8 atoms, 1,372 k-points): 23 s on 4 vCPUs (AMD EPYC).", "Together these used 5.3 vCPU-minutes."]}}